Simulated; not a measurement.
{"step": "CH2NCH* → CH2NC* + H*", "face": "NiSi₂(111)", "about": "Part of a network of reactions for the thermal atomic layer deposition of NiSi2 on itself. The slab was cut from the crystal at rev-vdW-DF2's lattice (a = 5.437 Å), and is 10.9 Å thick, with its lowest 50% of atoms held and Si outermost. In rev-vdW-DF2 it had the lowest surface energy of 18 endings of 9 low-index faces that aren't polar, each in its smallest cell, at chemical potentials midway between those of the film's equilibria with its two neighbouring solids. In rev-vdW-DF2's tests of this slab with Cl, CO and an adatom, a finer k-mesh than the energies' moved an energy of adsorption by up to 0.02 eV (2.5%), a wider cell (where the site was the same) by 0.009 eV (1.1%), and more held layers by 0.01 eV (1.2%), where the percentages are of those energies' mean size.", "method": "Plane-wave PAW DFT in our DFT code. rev-vdW-DF2 made the structures and vibrations, from starts that learned potentials proposed, and r²SCAN+rVV10, optB88-vdW and RPBE are single points on those structures. optB88-vdW is close kin to rev-vdW-DF2, so their agreement shows little, and RPBE has no dispersion, so it binds large fragments too weakly. A star marks what is adsorbed. Each fragment is alone in its cell on a clean face, where a film that grows is crowded and rough. Energies are electronic, with no zero-point energy unless they say so. The slab is Ni36Si72, with its lowest 54 atoms held, in a cell of 1.15 nm² by 27.5 Å, with a dipole correction. Its k-mesh is 2×2 shifted for structures and 3×3 shifted for energies, which are extrapolated from a Gaussian smearing of 0.2 eV. Each energy had a search for lower electronic states. rev-vdW-DF2's also tested for a magnet, and the other methods have spin only where it found one. Wavenumbers are with the slab held still, so by the reduced mass the stretch of a bond to one of its atoms is too low, by up to about half where that atom is much the lighter. Reactants and products are each at their lowest found, and apart, from runs that aren't among those timed here. Atoms count as bonded within 1.22 times the sum of their covalent radii plus 0.1 Å, and hollows of different stacking aren't told apart.", "search": "The learned potential PET-MAD began 18 scans and 40 guesses with the bonds half made, and refined the lowest, which it also tried at 24 other places. Another learned potential climbed from 32 copies of the lowest tops. DFT tried 3 of the lowest paths, and a lower one may exist. Moves between sites and conformers are taken to be faster than the step. One calculator jumped between all these structures, which is the likely cause of any warning on its trajectory's energy.", "known_errors": ["Against 15 barriers of small molecules on Ru, Rh, Ir and NiAl, derived from measurements (three are those of functionals that match molecular beams, one of them RPBE), the mean absolute error was 0.41 eV (46% of the mean size) in rev-vdW-DF2, 0.50 (55%) in r²SCAN+rVV10, 0.35 (39%) in optB88-vdW and 0.16 (18%) in RPBE. On average rev-vdW-DF2 put the 7 from the gas 0.56 eV (77%) too low, the 5 splittings on the surface 0.29 eV (31%) too low and the 3 recombinations 0.28 eV (22%) too high. In rev-vdW-DF2, 29 differences between them of over 0.2 eV (0.87 on average) were 58% off, and 86% had the right sign. So rev-vdW-DF2 missed our pass mark (0.2 eV and 25%, with differences under 50% off and 85% right in sign). RPBE met it. Trends between faces are barely tested. No measured case had a halogen, a precursor or a large ligand, or was on Mo or a silicide.", "A random 162 steps were searched again on PET-MAD alone, about three times as hard and from another seed. In rev-vdW-DF2 its top was over 0.1 eV lower (about 14% of a typical barrier) in 24, and that much higher in 11. Only 10 of the lower ones were converged saddles that lead to the products, and those were at most 0.5 eV lower.", "As a test of the program alone, VASP made r²SCAN+rVV10 single points on the same structures for 1099 steps of smaller fragments without spin. Its barriers differed from our DFT code's by a mean 0.004 eV (0.6% of their mean size), and by at most 0.03."], "outcome": "The top is a saddle that was converged on DFT's forces, with a negative curvature along its mode. DFT relaxations from its two sides gave the structures before and after it. Those could stop at 0.05 eV/Å, so either may be a shelf and no true minimum.", "top_above_the_reactants_eV": {"rev-vdW-DF2": 1.27, "r²SCAN+rVV10": 1.28, "optB88-vdW": 1.29, "RPBE": 1.15, "range": "0.14 eV, 11% of their mean size (0.02 eV without RPBE)"}, "reaction_energy_eV": {"rev-vdW-DF2": 0.4, "r²SCAN+rVV10": 0.24, "optB88-vdW": 0.42, "RPBE": 0.25, "range": "0.18 eV, 55% of their mean size (0.18 eV without RPBE)", "signs": "agree"}, "rates": {"about": "By transition-state theory, at kT/h over the highest in free energy of the top and the two sides, with no tunnelling, diffusion or count of equivalent paths. Where two fragments meet, a constant is per site, and is to be multiplied by both coverages. The adsorbate's atoms vibrate harmonically on a rigid slab, with imaginary modes and those under 50 cm⁻¹ raised to that, which understates the entropy of what is loosely bound.", "°C": [200, 300, 400], "forward": {"rev-vdW-DF2_zero_point_change_to_the_top_eV": -0.21, "rev-vdW-DF2_prefactor_over_the_top_at_300_°C_per_s": "5.2e+13", "log10_rate_constant_per_s": {"rev-vdW-DF2": [2.4, 4.5, 5.9], "r²SCAN+rVV10": [2.2, 4.4, 5.9], "optB88-vdW": [2.1, 4.2, 5.8], "RPBE": [3.6, 5.5, 6.8], "range": [1.5, 1.3, 1.0], "range_without_RPBE": [0.3, 0.3, 0.1]}}, "backward": {"rev-vdW-DF2_zero_point_change_to_the_top_eV": -0.09, "rev-vdW-DF2_prefactor_over_the_top_at_300_°C_per_s": "1.3e+13", "log10_rate_constant_per_s": {"rev-vdW-DF2": [4.8, 6.3, 7.3], "r²SCAN+rVV10": [2.9, 4.7, 6.0], "optB88-vdW": [4.6, 6.2, 7.2], "RPBE": [4.4, 6.0, 7.1], "range": [1.9, 1.6, 1.3], "range_without_RPBE": [1.9, 1.6, 1.3]}}}, "in_rev-vdW-DF2": {"apart": {"CH2NCH*": "C to 1 Si (×2); N to 1 Si", "CH2NC*": "C to 1 Ni and 1 Si; C to 1 Si", "H*": "H to 1 Si"}, "along_the_path": {"before": {"eV_against_the_top_on_the_structures_mesh": -0.99, "parting_C1–H2_Å": 1.11, "bonded": "C to 1 Si (×2)"}, "top": {"eV_against_the_top_on_the_structures_mesh": 0.0, "parting_C1–H2_Å": 1.57, "bonded": "C to 1 Si (×2); H to 1 Si"}, "after": {"eV_against_the_top_on_the_structures_mesh": -0.95, "parting_C1–H2_Å": 3.05, "bonded": "C to 1 Ni and 1 Si; H to 1 Si; C to 1 Si"}}, "at_the_top": {"bonds_to_the_slab_Å": {"C1–Si(s)": [1.91], "H2–Si(s)": [1.7], "C4–Si(s)": [1.98]}, "own_bonds_Å": {"C1–N3": 1.24, "N3–C4": 1.42, "C4–H5": 1.11, "C4–H6": 1.1}, "bader_charge_e": -1.44, "bader_charges_e": {"C1": 0.12, "H2": -0.29, "N3": -1.21, "C4": -0.15, "H5": 0.04, "H6": 0.05}, "work_function_eV": {"clean": 4.74, "with_it": 4.64}, "largest_move_of_a_slab_atom_Å": 0.24, "wavenumbers_cm-1": "1028i 124 175 192 251 369 480 514 715 789 975 1082 1145 1168 1392 1661 2856 3012", "structure_Å": "C1 0.00 0.00 1.45; H2 1.23 -0.97 1.34; N3 -0.96 -0.51 2.05; C4 -1.53 -1.80 1.91; H5 -0.79 -2.60 2.16; H6 -2.43 -1.93 2.53; Si(s) 0.06 1.31 0.06; Si(s) 1.89 -1.87 0.06; Si(s) -1.91 -1.99 -0.02"}}, "doubts": ["Some of these results are doubtful; see the notes after them."], "notes_on_the_results": {"doubts": ["CH2NCH* moves an atom of the slab by 0.95 Å, so it doesn't simply lie on the face as that was cut."]}, "run_times": ["a search for a fragment's poses with the learned potential PET-MAD (114 atoms): 604 s on 16 vCPUs (AMD EPYC).", "a search for a step's saddles with the learned potential PET-MAD (114 atoms): 1,199 s on 16 vCPUs (Intel Xeon).", "rev-vdW-DF2 search for a saddle and its ends in our DFT code, with the learned potential PET-MAD choosing the steps, 2 runs (114 atoms): 451 to 1,143 s each on 16 vCPUs (AMD EPYC).", "rev-vdW-DF2 relaxation of a slab in our DFT code (108 atoms): 33 s on 16 vCPUs (AMD EPYC).", "rev-vdW-DF2 single point on a slab in our DFT code, with a search for lower electronic states, 3 runs (108 to 114 atoms): 26 to 532 s each on 16 vCPUs (AMD EPYC, Intel Xeon).", "r²SCAN+rVV10 single point on a slab in our DFT code, with a search for lower electronic states, 2 runs (108 to 114 atoms): 128 to 182 s each on 16 vCPUs (AMD EPYC).", "optB88-vdW single point on a slab in our DFT code, with a search for lower electronic states, 2 runs (108 to 114 atoms): 47 to 63 s each on 16 vCPUs (AMD EPYC).", "RPBE single point on a slab in our DFT code, with a search for lower electronic states, 2 runs (108 to 114 atoms): 44 to 45 s each on 16 vCPUs (AMD EPYC).", "searches for saddles and their ends with a learned potential, and not DFT (114 atoms): 26 s on one shared H100.", "rev-vdW-DF2 force constants of an adsorbate by finite differences in our DFT code (114 atoms): 757 s on 16 vCPUs (Intel Xeon)."]}